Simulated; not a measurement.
{"formula": "SrNb6Sn6", "space_group": "P6/mmm", "property": "optical response and colour of a metal", "method": {"name": "r²SCAN", "program": "dft", "known_error": "In our tests on 21 metals, its reflectance near 633 nm missed the measured one by 4 percentage points in the median, but by 19 to 28 in copper, TiN and AuAl₂, and in an earlier test by 38 in VN."}, "notes": ["The spectrum is that of independent particles, without local fields or spin–orbit coupling. The free electrons' damping isn't calculated, but taken as 0.1 eV. The transitions between bands are smeared by 0.1 eV, and their lifetimes, which would smooth peaks and dips, are left out.", "A reflectance is a flat surface's at normal incidence, and the colour is that of its mirror reflection in daylight. They and ε are means over polarisations. The film is free-standing and has that mean ε, and the sunlight is AM1.5G. The sphere is far smaller than the wavelength, and a value for a range is a mean over photon energy.", "The lowest plasmon is taken as the first energy at which ε₁ rises through zero with an ε₂ under 2, or under 5 if that zero is sharp. The strongest peak of energy loss can lie far higher. Over 8 eV ε₁ often grazes zero, so the plasmon can be many eV wide, and another zero could have counted. Its energy hasn't been tested against measurement."], "values": {"unscreened_plasma_energy_of_free_electrons_eV": 2.67, "least_unscreened_plasma_energy_over_polarisations_eV": 1.85, "polarisation_of_plasmon_and_onset": "across c", "lowest_plasmon_eV": 16.62, "interband_onset_eV": null, "reflectance_percent": {"450 nm": 46, "550 nm": 46, "633 nm": 50, "650 nm": 50}, "permittivity_at_633_nm": {"ε1": 3.5, "ε2": 18}, "interband_ε2": {"0.5 eV": 51, "0.75 eV": 55, "1 eV": 37, "1.25 eV": 28, "1.5 eV": 25, "2 eV": 18, "3 eV": 14, "5 eV": 12}, "colour_CIELAB": {"L*": 74, "a*": 3, "b*": 1, "C*": 3}, "sunlight_absorbed_by_an_opaque_piece_percent": 46, "daylight_through_a_10_nm_film_percent": 27, "width_of_hyperbolic_range_eV": 0.0, "absorption_of_a_small_sphere_in_water_um2_per_um3": {"400 to 700 nm": 14, "700 to 1350 nm": 5.4}, "mean_interband_ε2_from_800_to_2500_nm": 39}, "structure": {"cell": {"a": 5.818, "c": 9.726}, "sites": [["Sr", "1a", 0, 0, 0], ["Nb", "6i", 0.5, 0, 0.2521], ["Sn", "2c", "1/3", "2/3", 0], ["Sn", "2d", "1/3", "2/3", 0.5], ["Sn", "2e", 0, 0, 0.3183]], "relaxed_in": "r²SCAN", "starting_structure": "a guess, made by putting other elements into another crystal's structure, and relaxing or resizing it with learned potentials"}, "ground_state": {"method": "r²SCAN", "program": "dft", "energy_above_hull_meV_per_atom": 29, "magnetic_order": "none"}, "notes_on_the_results": {"notes": ["The free electrons' plasma energy is 2.67 eV (3.0 across c and 1.8 along c). The plasmon is given for light polarised across c, where the crystal conducts best. That polarisation's ε₁ first rises through zero at 0.44 eV, but with an ε₂ of 68 that is too damped to count as a plasmon. The lowest zero that is sharp, or has little loss, is the plasmon at 16.62 eV.", "For light polarised across c, the ε₂ of the transitions between bands is already over 1 at 0.3 eV, the lowest energy that is looked at, so no onset is given. A clear window, in which it stays under 1 just above the plasmon, is looked for only where the plasmon lies under 5 eV.", "At 633 nm, depending on the polarisation, it reflects 48% across c and 52% along c, a contrast of 4 points.", "The absorption of a small sphere of it in water has no strong, clear peak between 0.5 and 5 eV, but rises to 46 μm² per μm³ by 5 eV. The sphere's plasmon needs ε₁ near −3.5 and a small ε₂.", "From 0.73 eV to 1.82 eV, ε₁ is negative for one polarisation and positive for another, and that is the widest of several such stretches. But to count as hyperbolic it has to be larger in size than ε₂ in both, and no such range is 0.05 eV wide. Within that stretch it comes nearest at 0.96 eV, where ε is −13 + 43i across c and 16 + 36i along c."]}, "run_times": {"this_property": ["r²SCAN single point with independent-particle optics (13 atoms, 320 k-points, 203 bands, k·p interpolation between the k-points): 2.0 min on 4 vCPUs (AMD EPYC)."]}}